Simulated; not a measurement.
{"formula": "GaTa4Te4Se4", "space_group": "F-43m", "property": "dilute substitutional solute", "of": {"solute": "Sb"}, "method": {"name": "r²SCAN+rVV10 supercell, relaxed in a fixed cell and corrected for its strain", "program": "dft", "known_error": "In pure non-magnetic metals, plain r²SCAN missed 22 measured heats of solution by 0.13 eV on average and up to 0.5, 32 changes of volume by 0.6 Å³ and up to 3.8, with transition metals' the worst, and 18 bindings with a vacancy by 0.07 eV and up to 0.2, and all three heats at saturation were 0.3 to 0.7 eV too high; no compound was checked; no magnet was checked in this functional."}, "notes": ["The values leave out spin–orbit coupling."], "caution": "The crystal's structure or ground state is in some doubt; see the notes after the results.", "values": {"heat_of_solution_from_its_element_eV": null, "heat_of_solution_at_saturation_eV": null, "change_of_volume_Å3_per_solute_atom": null}, "structure": {"cell": {"a": 10.897}, "sites": [["Ga", "4a", 0, 0, 0], ["Ta", "16e", 0.4025, 0.4025, 0.4025], ["Te", "16e", 0.136, 0.136, 0.136], ["Se", "16e", 0.6311, 0.6311, 0.6311]], "relaxed_in": "r²SCAN+rVV10", "starting_structure": "a calculated one from the Materials Project"}, "ground_state": {"method": "r²SCAN+rVV10", "program": "dft", "energy_above_hull_meV_per_atom": 0, "magnetic_order": "ferromagnetic", "kind_of_order_is_decided_in_this_method": false}, "notes_on_the_results": {"notes": ["One atom of Sb took the place of one of Te or Se or Ta or Ga in a ferromagnetic supercell of 52 atoms that repeats every 10.9 Å, and the atoms were relaxed in the fixed cell. Each of four unlike sites was calculated.", "With the Sb on Te, a check fails. The crystal itself has a lower form, into which the defect lets it relax. With the atom put back, the supercell of 52 atoms relaxes to 9 meV per atom under the crystal, or 0.45 eV in all. There Se has moved furthest, by 0.10 Å, and to within 0.1 Å the space group is P-43m. In a metal, so small a gain may come from the sampling of k-points. With the Sb on Se, a check fails. The crystal itself has a lower form, into which the defect lets it relax. With the atom put back, the supercell of 52 atoms relaxes to 10 meV per atom under the crystal, or 0.54 eV in all. There Ta has moved furthest, by 0.11 Å, and to within 0.1 Å the space group is R3m. With the Sb on Ta, a check fails. The crystal itself has a lower form, into which the defect lets it relax. With the atom put back, the supercell of 52 atoms relaxes to 11 meV per atom under the crystal, or 0.59 eV in all. There Ta has moved furthest, by 0.10 Å, and to within 0.1 Å the space group is R3m. So the numbers below are only as calculated, and none counts as a value.", "Its heat of solution on Te is 0.45 eV, counted from rhombohedral Sb (space group R-3m). That is for the growth of the host that favours the solute most, with a chemical potential, counted from the element at 0 K, of −0.52 eV for Te, in equilibrium with solid Ta₇Se₁₂ (structure by analogy), solid Ta₃Ga₂ from the Materials Project and solid Ga₂Ta₁₁Se₈ (structure by analogy). The heat would be 0.51 eV on Se, 1.33 eV on Ta and 1.71 eV on Ga, in the growth that favours each. So those differences needn't be site preferences. The Sb prefers the site of Te to that of Se by 0.08 eV where the host is grown poorest in Te, the site of Te to that of Se by 0.05 eV where it is poorest in Se, and the site of Te to that of Se by 0.06 eV where it is poorest in Ta or Ga. At saturation the heat on Te is 0.56 eV, with chemical potentials, counted from the elements at 0 K, of −0.09 eV for Sb and −0.51 eV for Te, in equilibrium with solid Ga₃Ta₁₂Te₈Se₁₆ from the Materials Project, solid TaSb₂ from the Materials Project, solid GaSb from the Materials Project and solid Ta₃Ga₂ from the Materials Project. The higher the heat at saturation, the less dissolves.", "With the Sb on Te, relaxing moves the nearest atoms: 1 Ga by 0.06 Å inwards; 3 Ta by 0.08 Å inwards. The Sb ends 0.03 Å off the site, and as nearest neighbours has 1 Ga at 2.54 Å and 3 Ta at 2.88 Å. By the cell's stress and the host's bulk modulus, each atom of Sb would shrink the crystal by 0.5 Å³, or 2% of a mean atom's volume. The solute is set against the supercell relaxed without it, which lies 0.45 eV under the undistorted crystal. The Sb has next to no moment. It changes the crystal's net moment by −0.15 μB.", "With the Sb on Ga, a check fails. The crystal itself has a lower form, into which the defect lets it relax. With the atom put back, the supercell of 52 atoms relaxes to 14 meV per atom under the crystal, or 0.71 eV in all. There Se has moved furthest, by 0.13 Å, and to within 0.1 Å the space group is P2_13. That bears only on a much dearer site's figure.", "No site between the atoms was calculated. Each cell was relaxed again after the Sb had been pushed 0.3 Å off its place, so that no symmetry could hold it. That lowered the cell's energy by 0.65 eV for the lone Sb on Ga, and the results above are for that form. That relaxation also gained 0.08 eV for the lone Sb on Te, 0.02 eV for the lone Sb on Se and 0.07 eV for the lone Sb on Ta, but a later run or check failed there, so the results above leave that out. A lower form may still have been missed. Zero-point motion and the entropy of vibrations are left out.", "The remaining notes are on the crystal's structure and ground state.", "The magnetic order is undecided, since the lowest states are too close to rank with confidence. DFT often gives a metal weak moments that the real one lacks, so this one's may not be real.", "The ground state's Fermi level lies about 0.3 eV above a gap of about 0.4 eV, with 1 electron between them for every 13 atoms."]}, "run_times": {"this_property": ["Choice of a supercell: 4 s on 16 vCPUs (AMD EPYC).", "r²SCAN+rVV10 single point, 18 runs (spin-polarised): from 16 s (13 atoms, 432 k-points) to 8.4 min (52 atoms, 108 k-points) on 16 vCPUs (AMD EPYC), summing to 77 min.", "r²SCAN+rVV10 relaxation in a fixed cell, 16 runs (52 atoms, 3×3×3 k-mesh, spin-polarised): from 56 s (5 steps) to 19 min (20 steps) on 16 vCPUs (AMD EPYC), summing to 93 min.", "Together these used 45 vCPU-hours.", "Its runs, timed or not, include those on the perfect crystal, but not any shared ones behind its elements' energies and its competing phases."]}}